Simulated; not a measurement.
{"formula": "In3AlP4", "space_group": "P-43m", "property": "point defect", "of": {"defect": "C on P's site"}, "method": {"name": "r²SCAN supercell at one k-point, searched from several starting structures in PBEsol, corrected for its size, and set against HSE06's band edges", "program": "VASP 6.6.1, with our DFT code for the band edges and the permittivity, and pydefect 0.10.1 for the correction", "known_error": "Twenty-four acceptors' levels were 0.26 eV from measured ones on average, and mostly too deep; formation energies were 0.5 eV off for Schottky and Frenkel pairs, nearly all in halides, and a like calculation of neutral oxygen vacancies was 0.8 eV off."}, "notes": ["Only the nearest neighbours are listed, so longer bonds may be left out.", "The remaining notes are on the crystal's structure and ground state.", "The gap in r²SCAN is typically 20 to 30% too narrow, by our tests."], "caution": "Some of these results are doubtful; see the notes after them.", "values": {"host_band_gap_eV": 2.0, "stable_charges": [0, -1], "transition_levels": [{"charges": "0/-1", "above_valence_band_eV": 0.08, "below_conduction_band_eV": 1.92, "kind": "shallow acceptor"}], "formation_energy_with_fermi_level_at_valence_band_top_eV": {"0": 2.99, "-1": 3.07}, "formation_energy_with_fermi_level_in_mid_gap_eV": 2.07, "growth_for_these_energies": {"favours_the_defect": "most", "chemical_potentials_from_elements_at_0_K_eV": {"C": 0.0, "P": -0.76}, "in_equilibrium_with": ["the phases into which the crystal would decompose, in its place", "elemental C", "elemental In", "solid AlP from the Materials Project"]}}, "structure": {"cell": {"a": 5.793}, "sites": [["In", "3c", 0, 0.5, 0.5], ["Al", "1a", 0, 0, 0], ["P", "4e", 0.2386, 0.2386, 0.2386]], "relaxed_in": "r²SCAN", "starting_structure": "a calculated one from the Alexandria database"}, "ground_state": {"method": "r²SCAN", "program": "our DFT code", "energy_above_hull_meV_per_atom": 9, "magnetic_order": "none"}, "notes_on_the_results": {"notes": ["Charges from +3 to −1 were calculated, in a supercell of 48 atoms whose images lie 10.0 Å apart. There, at one mean-value k-point, away from Γ, VASP relaxed 15 defect structures with PBEsol, and then, with r²SCAN, the best at each charge that the defect held. A relaxation stops, often at its first step in the second functional, once it is predicted to gain under 4 meV more in the first or 8 meV in the second, and that gain is counted. One that runs out of steps may have up to 50 meV left. The size correction (after Kumagai and Oba) uses a static permittivity of 11.7.", "Aligned by the mean electrostatic potential, HSE06's valence-band top lies 0.25 eV below r²SCAN's, and its conduction-band bottom 0.06 eV above r²SCAN's, whose gap is 1.69 eV with the supercell's settings. Unless it is said below, a deep level stays put while those edges move, so its depth changes by that edge's shift.", "The level (0/−1) is shallow: no deeper state of its hole was found by a search that began in PBEsol, and a hydrogen-like model with a calculated band mass of 0.82 free-electron masses binds it by roughly 0.082 eV.", "At a charge of −1, it has 1 Al at 2.01 Å and 3 In at 2.23 Å, where P had 1 Al at 2.39 Å and 3 In at 2.55 Å.", "These energies put the crystal 9 meV per atom above its competing phases of other formulas, which is within the functional's error, so it is taken as level with them, which narrows the chemical potentials' range or fixes them.", "With the Fermi level at the valence-band top, the formation energy is 4.14 eV at a charge of +3, 3.83 eV at +2 and 3.86 eV at +1. By these runs those charges are never stable, and in a larger cell the defect may not keep them."]}, "run_times": {"this_property": ["Our DFT code, r²SCAN single point (8 atoms, 54 k-points): 5 s on 4 vCPUs (AMD EPYC).", "Our DFT code, HSE06 single point with band energies (8 atoms, 54 k-points, bands at 1 k-point): 16 s on 16 vCPUs (AMD EPYC).", "Our DFT code, r²SCAN single point with band energies (8 atoms, 5×5×5 k-mesh, bands at 4 k-points): 6 s on 4 vCPUs (AMD EPYC).", "Our DFT code, r²SCAN DFPT Γ-point phonons, permittivity and Born charges with their ground state (8 atoms, 5×5×5 k-mesh, further k-points of its own for the field's response): 20 s on 16 vCPUs (AMD EPYC).", "pydefect, finite-size charge corrections, 17 runs: 1 to 4 s each on 4 vCPUs (AMD EPYC), summing to 40 s.", "Its runs, timed or not, include those on the perfect crystal, and any on an element, but not those behind its hull of competing phases."]}}